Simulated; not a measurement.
{"formula": "K3YbSi2O7", "space_group": "P6_3/mcm", "property": "Bader charges", "method": {"name": "r²SCAN, with Bader's analysis of the density", "program": "our DFT code", "known_error": "In our tests on over 100 crystals, our DFT code's and VASP's mean charges of an element differed by 0.01 e in the median, and by about 0.3 e at most, in perchlorates, where our DFT code's match a calculation with all the electrons."}, "notes": ["Sites are numbered by element in the order of the structure's list, and are given only where an element's atoms differ by 0.05 e or more.", "A Bader charge is not an oxidation state: in a salt it's usually smaller, and in an alloy it also counts how the atoms share the space.", "Our own script averages the atoms' charges, and gives any maximum of the density on a bond between two like atoms of a non-metal or metalloid to those atoms.", "The values leave out spin–orbit coupling.", "The remaining notes are on the crystal's structure and ground state.", "r²SCAN binds trivalent Yb too weakly, by about 0.6 eV for each Yb atom beyond its usual error, and divalent YbCl₂ by 0.4, in our tests against measurement. It also puts Yb's filled 4f levels too high, which narrows the gap of a compound of divalent Yb or closes it.", "Beside the open 4f shell of trivalent Ce, Eu or Yb, the gap in r²SCAN usually opens at the 4f levels, and was 4 to 8 times too narrow in our tests on five oxides.", "With spin–orbit coupling a gap in r²SCAN is usually too narrow, so it needn't be nearer the real one than the gap without.", "r²SCAN can choose the wrong magnetic order, or give one to a crystal that really has none."], "caution": "The crystal's structure or ground state is in some doubt; see the notes after the results.", "structure": {"cell": {"a": 9.793, "c": 14.242}, "sites": [["K", "2b", 0, 0, 0], ["K", "4c", "1/3", "2/3", 0.25], ["K", "12k", 0.3322, 0, 0.0912], ["Yb", "2a", 0, 0, 0.25], ["Yb", "4d", "1/3", "2/3", 0], ["Si", "12k", 0.3421, 0, 0.6424], ["O", "6g", 0.5902, 0, 0.25], ["O", "12k", 0.1768, 0, 0.6484], ["O", "24l", 0.1563, 0.4782, 0.5908]], "relaxed_in": "r²SCAN", "starting_structure": "a measured one from the Crystallography Open Database"}, "values": {"mean_charges_e": {"K": 0.85, "Yb": 2.23, "Si": 3.31, "O": -1.63}, "charges_of_unlike_sites_e": {"O1": -1.71, "O2": -1.62, "O3": -1.61}, "mean_basin_volumes_Å3": {"K": 19.3, "Yb": 12.5, "Si": 2.8, "O": 16.8}}, "ground_state": {"method": "r²SCAN", "program": "our DFT code", "energy_above_hull_meV_per_atom": 0, "magnetic_order": "antiferromagnetic", "kind_of_order_is_decided_in_this_method": false}, "notes_on_the_results": {"notes": ["The remaining notes are on the crystal's structure and ground state.", "The magnetic order is undecided, since the states that were compared may fill their orbitals differently.", "The ground state's band edges weren't searched for again with spin–orbit coupling, so its gap with that may be too wide."]}, "run_times": {"this_property": ["Our DFT code, r²SCAN single point with Bader charges (156 atoms, 24 k-points, spin-polarised): 4.2 h on 16 vCPUs (AMD EPYC)."]}}